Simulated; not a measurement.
{"formula": "C16H14N2O5", "space_group": "P-1", "property": "refractive index and optical absorption", "method": {"name": "r²SCAN+rVV10 by independent particles, moved to HSE06's gap, without excitons, local fields, phonons or spin–orbit coupling", "program": "dft", "known_error": "In our tests on three crystals of molecules or rare-gas atoms the refractive index was 6 to 9% too high, partly because their relaxed cells are denser than the measured ones."}, "notes": ["Local fields, which are strong in a molecule or a molecular ion, would lower the index most along its bonds, and can halve the birefringence, though they hardly changed a carbonate's.", "The onsets rest on HSE06's gap, which is too narrow in such crystals, and leave out excitons, which lower a real edge and so take back much of that error, or reverse it. In our two tests, that gap lay 0.3 and 0.4 eV above the measured edge of absorption.", "Coordinates of k are in the reciprocal axes of the conventional cell."], "caution": "The crystal's structure or ground state is in some doubt; see the notes after the results.", "structure": {"cell": {"a": 6.76, "b": 7.514, "c": 15.144, "alpha": 83.15, "beta": 73.43, "gamma": 67.78}, "sites": [["C", "2i", 0.0562, 0.4313, 0.3634], ["C", "2i", 0.1409, 0.2243, 0.3376], ["C", "2i", 0.1546, 0.1693, 0.2516], ["C", "2i", 0.2233, 0.1219, 0.8992], ["C", "2i", 0.2408, 0.0744, 0.8113], ["C", "2i", 0.2123, 0.079, 0.4018], ["C", "2i", 0.2278, 0.038, 0.0637], ["C", "2i", 0.2355, 0.9745, 0.2273], ["C", "2i", 0.2594, 0.9845, 0.9717], ["C", "2i", 0.2598, 0.916, 0.1367], ["C", "2i", 0.3051, 0.8831, 0.7912], ["C", "2i", 0.2965, 0.8825, 0.3803], ["C", "2i", 0.3038, 0.834, 0.2937], ["C", "2i", 0.3171, 0.7916, 0.9469], ["C", "2i", 0.343, 0.7404, 0.8591], ["C", "2i", 0.379, 0.735, 0.4498], ["H", "2i", 0.177, 0.4635, 0.3872], ["H", "2i", 0.0995, 0.2811, 0.2025], ["H", "2i", 0.0943, 0.5323, 0.5799], ["H", "2i", 0.02, 0.5244, 0.3045], ["H", "2i", 0.2104, 0.1841, 0.7587], ["H", "2i", 0.1786, 0.1897, 0.0749], ["H", "2i", 0.2451, 0.0321, 0.5264], ["H", "2i", 0.2506, 0.7472, 0.5144], ["H", "2i", 0.3147, 0.7618, 0.1277], ["H", "2i", 0.3684, 0.6827, 0.2764], ["H", "2i", 0.3402, 0.6798, 0.9992], ["H", "2i", 0.3873, 0.5921, 0.8425], ["H", "2i", 0.4358, 0.5903, 0.4238], ["H", "2i", 0.5172, 0.7526, 0.4672], ["O", "2i", -0.0517, 0.56, 0.1349], ["O", "2i", 0.2516, 0.3746, 0.9622], ["O", "2i", 0.1985, 0.1387, 0.4842], ["O", "2i", 0.2839, 0.9671, 0.643], ["O", "2i", 0.3901, 0.6633, 0.6804], ["N", "2i", 0.1703, 0.3256, 0.9107], ["N", "2i", 0.3288, 0.8338, 0.6991]], "relaxed_in": "r²SCAN+rVV10", "starting_structure": "a measured one from the Crystallography Open Database"}, "values": {"refractive_index_at_long_wavelengths": 2.16, "electronic_permittivity": 5.0, "refractive_index_at_589_nm": 2.81, "refractive_index_at_589_nm_by_polarisation": {"at 18° from c": 4.19, "at 18° from a": 1.59, "at 21° from b": 3.14}, "birefringence_at_long_wavelengths": 1.348, "birefringence_at_589_nm": 2.599, "abbe_number": null, "onset_of_direct_absorption_at_1_per_μm_eV": 1.71, "onset_above_band_gap_eV": 0.04, "onset_of_direct_absorption_at_10_per_μm_eV": 1.93, "direct_absorption_at_589_nm_per_μm": 44, "efficiency_of_an_ideal_solar_cell_0.5_μm_thick_by_direct_absorption_percent": 25.8}, "ground_state": {"method": "r²SCAN+rVV10", "program": "dft", "energy_above_hull_meV_per_atom": 377, "magnetic_order": "none"}, "notes_on_the_results": {"notes": ["Every transition is moved up by 0.54 eV, which makes the least direct gap 1.71 eV, as in HSE06. The band gap in HSE06 is 1.67 eV, and without phonons nothing is absorbed between the two.", "The transition across r²SCAN+rVV10's least direct gap, at the zone-boundary point k = (0.5, 0, 0), is forbidden or nearly so: its Kane energy 2|p|²/m is under 0.01 eV. The first transition at that point whose mean Kane energy is 1 eV or more lies 0.48 eV higher.", "Some polarisation reaches 1 per μm at 1.71 eV, and at 1.87 eV all of them do, a spread of 0.16 eV. The first polarisation lies at 6° from c and the last at 45° from b, 88° apart.", "Up to 9 eV, the mean ε₂, smoothed by 0.1 eV, has 6 peaks, of which the lowest in energy and the most prominent are 15 at 2.1 eV, 1.8 at 3.3 eV, 2.9 at 4.9 eV and 2.7 at 5.8 eV.", "Light of 589 nm lies above the direct gap, so the index there is the real part of a complex one, which we haven't tested and which can change fast with the wavelength. The mean index doesn't rise from 656 nm to 486, where it is 3.18 and 1.14, so it has no Abbe number.", "The mean indices, the absorption, its onsets and the efficiency are from n and k averaged over the three principal polarisations, whose permittivities are the eigenvalues of the complex tensor. The electronic permittivity is the mean of those eigenvalues in the static limit, and so needn't be the mean index squared. At 589 nm the three polarisations have indices of 1.57, 2.04 and 4.84, and coefficients 4πk/λ of 5.4, 9.8 and 116 per μm. The principal polarisations aren't all linear here, so their indices differ from those of linear ones, which give the birefringence. The onsets that are given for single polarisations are for linear ones, which needn't be these. Where the polarisations differ much, a real film or powder can be far from their mean, depending on its grains' size and orientation. Strong transitions at lower photon energies push at least one polarisation's ε₁ near or below zero there. Local fields and those transitions' lifetimes would move and weaken that resonance, so the values at this wavelength are only rough.", "Sunlight (AM1.5G) offers 23.3 mA/cm² above the band gap of 1.67 eV, of which a film 500 nm thick on a mirror, with no reflection at its front, absorbs 20.5. With only the radiative loss of a perfect absorber with that gap, a film's efficiency would be 25.8%.", "At photon energies where a polarisation has a negative ε₁ and an ε₂ under 0.05, it reflects light and hardly absorbs it, so its k counts as zero in the absorption, the onsets and the efficiency. That holds for a uniform film, and for these smeared lines, which have no far tails. Lines with tails could absorb much of that light, and so could a film of very fine grains, unless all three ε₁ are negative. Counting that k would raise the efficiency from 25.8 to 27.6%.", "The remaining notes are on the crystal's structure and ground state.", "The crystal's relaxation moved far from the starting structure.", "Its volume ends 7% smaller than in the measured structure from which it began. The calculation leaves out thermal and zero-point expansion.", "In our tests on crystals of molecules, so narrow a gap in r²SCAN+rVV10 was typically 25 to 40% narrower than HSE06's, which may itself be too narrow."]}, "run_times": {"this_property": ["HSE06 single point with band energies (74 atoms, 18 k-points, bands at 8 k-points): 53 s on 32 vCPUs (Intel Xeon).", "r²SCAN+rVV10 single point with independent-particle optics (74 atoms, 32 k-points, 16-point k-mesh for the optics, 289 bands, k·p interpolation between the k-points): 87 s on 16 vCPUs (Intel Xeon).", "r²SCAN+rVV10 single point with independent-particle optics (74 atoms, 32 k-points, 1 k-point for the optics, 88 empty bands): 71 s on 16 vCPUs (Intel Xeon).", "Together these used 70 vCPU-minutes."]}}